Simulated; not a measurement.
{"formula": "Al3AsSe3", "space_group": "Cm", "property": "orbital make-up of the electronic states", "method": {"name": "r²SCAN+rVV10, with Löwdin's projections of the states", "program": "our DFT code", "known_error": "In our tests on 61 crystals, our DFT code and VASP agreed within 0.05 eV on a centre and 1 point on a share nine times in ten, but another choice of orbitals often changes a share by 10 to 60% of itself, and typically moves a centre by 0.1 eV, or by 0.3 for an early metal's d and 0.7 for a metal's p."}, "notes": ["Our DFT code projects the states on free atoms' orbitals, made orthogonal by Löwdin's method, and our own script averages over energy, so counts and shares are approximate.", "A shell's centre is the mean energy of the middle 80% of its filled states, over all its element's atoms, and its marks are the means around their 10% and 90% points. Its count includes its share of the bonds, so a formally empty shell has one too.", "Energies are from the valence-band top, and states are counted down to −17 eV. A shell may have gaps between its marks, so its centre is a mean and needn't be a level. Weight in a distant band can pull a mark far out, and the centre too.", "The shares of the highest filled and the lowest empty state are means over any states that are degenerate with them. Those within 0.3 eV can differ, since a flatter band nearby can outweigh that state.", "The rest of the states lies in shells that aren't named, such as most elements' outer s, or in no orbital, as between the atoms.", "These states are calculated without spin–orbit coupling, which would split Se 4p.", "The remaining notes are on the crystal's structure and ground state.", "The gap in r²SCAN+rVV10 is typically 20 to 30% too narrow, by our tests."], "values": {"filled_shells": {"Al 3p": {"electrons_per_atom": 1.7, "centre_eV": null, "lower_mark_eV": null, "upper_mark_eV": -2.0}, "As 4s": {"electrons_per_atom": 1.4, "centre_eV": -11.32, "lower_mark_eV": -11.7, "upper_mark_eV": -7.9}, "As 4p": {"electrons_per_atom": 3.9, "centre_eV": -3.07, "lower_mark_eV": -6.0, "upper_mark_eV": -1.4}, "Se 4p": {"electrons_per_atom": 4.6, "centre_eV": -3.16, "lower_mark_eV": -5.9, "upper_mark_eV": -1.2}}, "shares_within_0.3_eV_of_the_valence_band_top_percent": {"Se 4p": 86, "As 4p": 9, "Al 3p": 3, "the rest": 2}, "shares_within_0.3_eV_of_the_conduction_band_bottom_percent": {"Al 3p": 58, "Se 4p": 10, "As 4s": 4, "As 4p": 1, "the rest": 28}, "shares_of_the_highest_filled_state_percent": {"Se 4p": 84, "As 4p": 13, "Al 3p": 1, "the rest": 2}, "shares_of_the_lowest_empty_state_percent": {"Al 3p": 61, "Se 4p": 4, "As 4s": 4, "the rest": 30}}, "structure": {"cell": {"a": 12.987, "b": 3.879, "c": 6.803, "beta": 99.13}, "sites": [["Al", "2a", 0, 0, 0], ["Al", "2a", 0.2304, 0, 0.7678], ["Al", "2a", 0.4935, 0, 0.5046], ["As", "2a", 0.4221, 0, 0.8142], ["Se", "2a", 0.1805, 0, 0.0788], ["Se", "2a", 0.6808, 0, 0.5493], ["Se", "2a", 0.9248, 0, 0.3109]], "relaxed_in": "r²SCAN+rVV10", "starting_structure": "a calculated one, made by putting other elements into a structure from the Materials Project or the Crystallography Open Database and relaxing it with the learned potential PET-OMat"}, "ground_state": {"method": "r²SCAN+rVV10", "program": "our DFT code", "energy_above_hull_meV_per_atom": 13, "magnetic_order": "none"}, "notes_on_the_results": {"notes": ["Part of Al 3p lies far down, among the s bands, which pull its lower mark down to −13.5 eV, and can pull its centre too, which comes out at −5.80 eV, so neither is given as a value."]}, "run_times": {"this_property": ["Our DFT code, r²SCAN+rVV10 single point with density of states (7 atoms, 196 k-points, 2,025-point k-mesh for the density of states): 44 s on 16 vCPUs (AMD EPYC)."]}}